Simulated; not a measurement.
{"formula": "La2YCo2B2N3", "space_group": "I4/mmm", "property": "Bader charges", "method": {"name": "r²SCAN, with Bader's analysis of the density", "program": "our DFT code", "known_error": "In our tests on over 100 crystals, our DFT code's and VASP's mean charges of an element differed by 0.01 e in the median, and by about 0.3 e at most, in perchlorates, where our DFT code's match a calculation with all the electrons."}, "notes": ["Sites are numbered by element in the order of the structure's list, and are given only where an element's atoms differ by 0.05 e or more.", "A Bader charge is not an oxidation state: in a salt it's usually smaller, and in an alloy it also counts how the atoms share the space.", "Our own script averages the atoms' charges, and gives any maximum of the density on a bond between two like atoms of a non-metal or metalloid to those atoms.", "Electrons between the atoms, as in an electride, count as an atom's unless the density has a maximum there.", "The remaining notes are on the crystal's structure and ground state.", "r²SCAN puts the magnetic metals Cr, Fe and Co too low in energy beside many of their compounds, so this crystal's energy above the hull may be too high."], "structure": {"cell": {"a": 3.671, "c": 19.58}, "sites": [["La", "4e", 0, 0, 0.3708], ["Y", "2a", 0, 0, 0], ["Co", "4d", 0, 0.5, 0.25], ["B", "4e", 0, 0, 0.1983], ["N", "2b", 0, 0, 0.5], ["N", "4e", 0, 0, 0.1216]], "relaxed_in": "r²SCAN", "starting_structure": "a calculated one from the Open Quantum Materials Database"}, "values": {"mean_charges_e": {"La": 1.73, "Y": 1.98, "Co": -0.15, "B": 0.39, "N": -1.97}, "charges_of_unlike_sites_e": {"N1": -1.9, "N2": -2.0}, "mean_basin_volumes_Å3": {"La": 17.9, "Y": 14.1, "Co": 11.6, "B": 6.6, "N": 15.2}}, "ground_state": {"method": "r²SCAN", "program": "our DFT code", "energy_above_hull_meV_per_atom": 52, "magnetic_order": "none"}, "run_times": {"this_property": ["Our DFT code, r²SCAN single point with Bader charges (10 atoms, 675 k-points): 27 s on 4 vCPUs (AMD EPYC)."]}}